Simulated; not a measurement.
{"formula": "SrZn2InAl", "space_group": "I4mm", "property": "orbital make-up of the electronic states", "method": {"name": "r²SCAN, with Löwdin's projections of the states", "program": "our DFT code", "known_error": "In our tests on 61 crystals, our DFT code and VASP agreed within 0.05 eV on a centre and 1 point on a share nine times in ten, but another choice of orbitals often changes a share by 10 to 60% of itself, and typically moves a centre by 0.1 eV, or by 0.3 for an early metal's d and 0.7 for a metal's p."}, "notes": ["Our DFT code projects the states on free atoms' orbitals, made orthogonal by Löwdin's method, and our own script averages over energy, so counts and shares are approximate.", "A shell's centre is the mean energy of the middle 80% of its filled states, over all its element's atoms, and its marks are the means around their 10% and 90% points. Its count includes its share of the bonds, so a formally empty shell has one too.", "In our tests against measurement (in arXiv:1505.05245 and arXiv:2007.11150), r²SCAN put the d states of Zn and Cd 1.6 to 3.2 eV too high.", "Energies are from the Fermi level, and states are counted down to −17 eV. A shell may have gaps between its marks, so its centre is a mean and needn't be a level. Weight in a distant band can pull a mark far out, and the centre too.", "Densities of states are of both spins, and are converged to about 5%, except beside narrow peaks and in dips. Those at the Fermi level are averaged over about 0.1 eV, so beside a steep edge they take in its tail.", "The rest of the states lies in shells that aren't named, such as most elements' outer s, or in no orbital, as between the atoms. Most metals' empty p shells aren't projected on, so their neighbours' counts and shares take in part of that weight.", "The empty d shell of Sr is projected on for the shares, and not for the counts.", "The d shell of Sr is wide enough to take in part of the neighbours' states, so its weight at the Fermi level can be too high.", "These states are calculated without spin–orbit coupling, which would split In 5p."], "structure": {"cell": {"a": 4.488, "c": 11.191}, "sites": [["Sr", "2a", 0, 0, 0], ["Zn", "4b", 0, 0.5, 0.2373], ["In", "2a", 0, 0, 0.3772], ["Al", "2a", 0, 0, 0.6231]], "relaxed_in": "r²SCAN", "starting_structure": "a calculated one from the Open Quantum Materials Database"}, "values": {"filled_shells": {"Zn 3d": {"electrons_per_atom": 10.0, "centre_eV": -7.44, "lower_mark_eV": -7.7, "upper_mark_eV": -7.2}, "In 5s": {"electrons_per_atom": 1.5, "centre_eV": -5.69, "lower_mark_eV": -8.1, "upper_mark_eV": -1.9}, "In 5p": {"electrons_per_atom": 3.1, "centre_eV": -2.21, "lower_mark_eV": -6.0, "upper_mark_eV": -0.4}, "Al 3p": {"electrons_per_atom": 3.1, "centre_eV": -2.36, "lower_mark_eV": -6.1, "upper_mark_eV": -0.5}}, "states_at_the_fermi_level_per_eV_per_atom": 0.35, "mean_states_per_eV_per_atom_in_ranges_from_the_fermi_level": {"−1.5 to 0 eV": 0.49, "−0.3 to 0 eV": 0.39, "0 to 0.3 eV": 0.34, "0 to 1.5 eV": 0.27}, "shares_at_the_fermi_level_percent": {"In 5p": 31, "Sr 4d": 25, "Al 3p": 22, "In 5s": 2, "Zn 3d": 1, "the rest": 19}, "states_at_the_fermi_level_per_eV_per_atom_of_its_element": {"Sr 4d": 0.44, "Zn 3d": 0.01, "In 5s": 0.039, "In 5p": 0.54, "Al 3p": 0.38}}, "ground_state": {"method": "r²SCAN", "program": "our DFT code", "energy_above_hull_meV_per_atom": 78, "magnetic_order": "none"}, "notes_on_the_results": {"notes": ["Within 1.5 eV of the Fermi level the density of states, per eV and atom and averaged over about 0.1 eV, is highest (0.59) at −1.05 eV. It stays above half of that from −2.68 to +0.47 eV, which reaches beyond those 1.5 eV. Within 1.5 eV of the Fermi level it is lowest (0.21) at the upper end of that range."]}, "run_times": {"this_property": ["Our DFT code, r²SCAN single point with density of states, 2 runs (5 atoms, 9×9×9 k-mesh, 16×16×16 k-mesh for the density of states): 29 to 37 s each on 4 vCPUs (AMD EPYC).", "Of these, the runs added for the analysis of the shells (methods run: r²SCAN) used 1.9 vCPU-minutes.", "Of these, the runs added for the analysis of the Fermi level (methods run: r²SCAN) used 2.5 vCPU-minutes.", "A calculation may also rest on runs that weren't added for it."]}}